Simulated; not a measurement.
{"formula": "Ti2Pd2GaBi", "space_group": "I-42d", "property": "spin–orbit splittings at the band edges", "method": {"name": "r²SCAN with spin–orbit coupling", "program": "dft", "known_error": "In our tests on 11 semiconductors with no atom heavier than tellurium, r²SCAN's split-off energies were typically 5% under the measured ones (in Carrier and Wei, arXiv:cond-mat/0403409), while its gaps are usually too narrow, and its spin splittings have had only one test against measurement (Sakano et al., arXiv:1205.3005)."}, "notes": ["The bands, and so the gap, were made self-consistent with spin–orbit coupling, with no atom moved.", "Coordinates of k are in the reciprocal axes of the conventional cell.", "The remaining notes are on the crystal's structure and ground state.", "Without spin–orbit coupling, the gap in r²SCAN of a compound of Pb, Bi or Po can be far wider than the real one, as it is in PbTe and Bi₂Te₃."], "structure": {"cell": {"a": 6.145, "c": 12.204}, "sites": [["Ti", "8c", 0, 0, 0.2426], ["Pd", "8d", 0.2318, 0.25, 0.125], ["Ga", "4a", 0, 0, 0], ["Bi", "4b", 0, 0, 0.5]], "relaxed_in": "r²SCAN", "starting_structure": "a calculated one from the Open Quantum Materials Database"}, "values": {"r²SCAN_gap_without_the_coupling_eV": 0.52, "r²SCAN_gap_with_the_coupling_eV": 0.5, "valence_top_at": "Γ", "conduction_bottom_at": "near k = (0.02, 0.02, 0)", "valence_spin_splitting_meV": 0, "valence_spin_splitting_coefficient_α_eV_Å": "under 0.05", "conduction_spin_splitting_meV": 17, "conduction_spin_splitting_coefficient_α_eV_Å": 0.28}, "ground_state": {"method": "r²SCAN", "program": "dft", "energy_above_hull_meV_per_atom": 36, "magnetic_order": "none"}, "notes_on_the_results": {"notes": ["Without the coupling, the valence edge at Γ has three levels within 9.0 meV. With it, the second pair of levels there lies 6.3 meV lower than the first, and the third 104 meV lower. The closest fit to one threefold level has a split-off energy of 101 meV. That doesn't count as a value, since without the coupling another level lies 629 meV lower, and the coupling here may be strong enough to mingle the two.", "Without the coupling, the conduction edge isn't a threefold level that lies clear of the other bands, so it gets no split-off energy.", "Spins at the valence edge: the band's two branches lie within 1 meV of each other. Near Γ they have no splitting that is linear in k, or one with a coefficient under 0.05 eV Å. The fit gives about 0.016, which is too small to be resolved here.", "Spins at the conduction edge: the band's two branches lie 17 meV apart. The edge lies 0.030 Å⁻¹ from Γ, where time reversal makes them meet, and 3.7 meV lower than the band there. Near Γ they part by 2αk, with a linear coefficient α of 0.28 eV Å across [0 0 1] and next to nothing along it. The spins turn the opposite way to k as k goes round the point, in Dresselhaus's pattern. Their component along any one axis makes up at most 50% of their squared length, with each direction of k weighted by its splitting squared. Rashba's pattern makes up 0% of the spins' squared length, with the same weights."]}, "run_times": {"this_property": ["r²SCAN+SOC single point with band energies (12 atoms, 75 k-points, with a search for the band edges over many further k-points): 52 s on 16 vCPUs (AMD EPYC)."]}}